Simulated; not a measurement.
{"formula": "Mg5In4Ga2", "space_group": "Pbam", "property": "relaxed structure and formation energy", "method": {"name": "r²SCAN", "program": "dft", "known_error": "On alloys and other crystals with few anions or none in our tests, it missed measured formation enthalpies by 0.05 eV per atom and volumes by 1.5% on average. Its competing phases and elements may have used any of our builds. Put on one zero, their energies agreed within 0.13 meV per atom in nine of ten, but about one magnetic run in fifty ended in another state."}, "notes": ["A learned potential took the relaxation's first steps, and DFT finished it. No distortion of lower symmetry was looked for, except any that an order of spins or orbitals brings, so the crystal may be unstable against one.", "The hull is built from a list of measured and predicted phases of these elements, in the same method. Most of those were relaxed by a learned potential and then loosely by DFT, which in a few left the potential's cell as it was.", "The states at the Fermi level are averaged over about 0.1 eV.", "A label such as Mg1 counts that element's sites, in the structure's order.", "The formation energy is relative to hcp Mg, tetragonal In and α-Ga.", "Our list of phases has no other structure of this formula, so none was compared."], "values": {"formation_energy_eV_per_atom": -0.113, "energy_above_hull_meV_per_atom": 32, "cohesive_energy_eV_per_atom": 2.28, "band_gap_eV": 0.0, "states_at_fermi_level_per_eV_per_atom": 0.32, "unenhanced_sommerfeld_coefficient_mJ_per_K2_per_mol_of_atoms": 0.75, "density_g_per_cm3": 4.98, "volume_Å3_per_atom": 21.85, "magnetic_order": "none", "dimensions_of_bonding": 3, "is_polar": false, "nearest_neighbours_Å": {"In–Ga": 2.75, "Mg–Ga": 2.83, "Mg–In": 3.08}, "neighbours": {"Mg1": "8 In (4 at 3.11 and 4 at 3.15 Å) and 2 Mg at 3.11 Å", "Mg2": "2 Ga at 2.83 Å, 6 In (2 at 3.08, 2 at 3.12 and 2 at 3.19 Å) and 4 Mg at 3.11 to 3.30 Å [cuboctahedron]", "Mg3": "4 Ga (2 at 2.94 and 2 at 2.98 Å), 2 Mg at 3.28 and 3.30 Å and 6 In (2 at 3.34, 2 at 3.39 and 2 at 3.44 Å)", "In1": "2 Ga at 2.75 and 2.84 Å, 2 In at 3.05 and 3.38 Å and 8 Mg at 3.12 to 3.44 Å [cuboctahedron]", "In2": "1 Ga at 2.84 Å, 3 In (1 at 3.05, 1 at 3.27 and 1 at 3.38 Å) and 8 Mg at 3.08 to 3.39 Å [cuboctahedron]", "Ga": "3 In (1 at 2.75 and 2 at 2.84 Å) and 6 Mg (2 at 2.83, 2 at 2.94 and 2 at 2.98 Å)"}, "shortest_distances_of_other_pairs_Å": {"Ga–Ga": 3.85}, "lowest_mixture_of_other_formulas": [{"formula": "MgIn", "space_group": "P4/mmm", "share_of_atoms": 0.545, "formation_energy_eV_per_atom": -0.136, "structure_is_from": "the Materials Project"}, {"formula": "MgInGa", "space_group": "F-43m", "share_of_atoms": 0.273, "formation_energy_eV_per_atom": -0.144, "structure_is_from": "Alexandria"}, {"formula": "MgGa", "space_group": "Cmcm", "share_of_atoms": 0.182, "formation_energy_eV_per_atom": -0.173, "structure_is_by_analogy": true}], "energy_above_that_mixture_meV_per_atom": 32}, "structure": {"cell": {"a": 6.974, "b": 16.079, "c": 4.287}, "sites": [["Mg", "2a", 0, 0, 0], ["Mg", "4g", 0.1039, 0.4113, 0], ["Mg", "4g", 0.2315, 0.2134, 0], ["In", "4h", 0.0912, 0.8622, 0.5], ["In", "4h", 0.2012, 0.5524, 0.5], ["Ga", "4h", 0.0269, 0.3011, 0.5]], "relaxed_in": "r²SCAN", "before_relaxation": {"source": "a calculated one from the Alexandria database", "space_group": "Pbam", "cell": {"a": 7.076, "b": 16.232, "c": 4.319}, "sites": [["Mg", "2a", 0, 0, 0], ["Mg", "4g", 0.1019, 0.4115, 0], ["Mg", "4g", 0.2253, 0.2115, 0], ["In", "4h", 0.0947, 0.865, 0.5], ["In", "4h", 0.202, 0.5502, 0.5], ["Ga", "4h", 0.0206, 0.3001, 0.5]]}}, "notes_on_the_results": {"notes": ["The relaxed crystal is itself among the listed phases, one from Alexandria.", "No moments survive from a start with parallel spins."]}, "run_times": {"relaxation_and_ground_state": ["The learned potential PET-MAD, first guess at the structure, which DFT may not use (22 atoms): 20 s on 4 vCPUs (AMD EPYC).", "r²SCAN single point, 2 runs (22 atoms): 18 s (80 k-points, light settings) and 69 s (24 k-points, spin-polarised) on 4 vCPUs.", "r²SCAN single point, 2 runs (22 atoms): 27 s (80 k-points, spin-polarised, light settings) and 29 s (216 k-points) on 16 vCPUs (Intel Xeon).", "r²SCAN relaxation, 2 runs (22 atoms): 13 s (84 k-points, 5 steps) and 44 s (216 k-points, 6 steps) on 16 vCPUs.", "r²SCAN single point with band energies (22 atoms, 100 k-points, bands at 118 k-points): 48 s on 16 vCPUs (Intel Xeon).", "Together these used 50 vCPU-minutes."]}}